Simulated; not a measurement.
{"formula": "SrZnF4", "space_group": "P2_1/c", "property": "electric field gradients and quadrupole couplings", "method": {"name": "r²SCAN", "program": "dft", "known_error": "In our tests on 74 crystals, 83 quadrupole couplings of various elements lay typically 10% from the measured ones, and within 25% four times in five, though small ones can be far off."}, "notes": ["The gradients are for atoms at rest. Vzz is the tensor's principal value of largest size. A coupling is the size of eQVzz/h, for the isotope's tabulated quadrupole moment Q (Stone, IAEA, INDC(NDS)-0833, 2021). A site's number counts its element's sites in the structure's order.", "The remaining notes are on the crystal's structure and ground state.", "The gap of a halide in r²SCAN is typically 25 to 35% too narrow, by our tests."], "caution": "Some of these results are doubtful; see the notes after them.", "values": {"sites": {"Sr": {"Vzz_1e21_V_per_m2": -6.94, "asymmetry": 0.95, "isotope": "87Sr", "quadrupole_coupling_size_MHz": 51.2, "highest_NQR_line_MHz": 7.87}, "Zn": {"Vzz_1e21_V_per_m2": -7.24, "asymmetry": 0.91, "Vzz_axis": "towards a neighbouring F", "isotope": "67Zn", "quadrupole_coupling_size_MHz": 21.4, "highest_NQR_line_MHz": 5.73}, "F1": {"Vzz_1e21_V_per_m2": 6.45, "asymmetry": 0.3}, "F2": {"Vzz_1e21_V_per_m2": 4.8, "asymmetry": 0.51}}}, "structure": {"cell": {"a": 5.372, "b": 5.622, "c": 5.48, "beta": 94.97}, "sites": [["Sr", "2a", 0, 0, 0], ["Zn", "2d", 0.5, 0, 0.5], ["F", "4e", 0.1862, 0.1418, 0.3931], ["F", "4e", 0.3426, 0.7027, 0.2697]], "relaxed_in": "r²SCAN", "starting_structure": "a calculated one from the Alexandria database"}, "ground_state": {"method": "r²SCAN", "program": "dft", "energy_above_hull_meV_per_atom": 52, "magnetic_order": "none"}, "notes_on_the_results": {"notes": ["Where the asymmetry is near 1, Vzz's sign and axis say little.", "The remaining notes are on the crystal's structure and ground state.", "Another structure of this formula, one built by analogy with a form of BaZnF₄, in space group Cmc2_1, lies 37 meV per atom below the crystal.", "Another structure of this formula, a measured one (COD 1529059) in space group I4_1/a, lies 35 meV per atom below the crystal."]}, "run_times": {"this_property": ["r²SCAN single point with electric field gradients (12 atoms, 224 k-points): 10 s on 4 vCPUs (AMD EPYC)."]}}